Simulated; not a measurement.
{"formula": "Cu3VTe2Se2", "space_group": "Cmm2", "property": "electronic permittivity and Born charges", "method": {"name": "HSE06 perturbation theory, with the ions held, on the structure from r²SCAN", "program": "dft", "known_error": "In our tests of HSE06 on 19 crystals without moments, the electronic permittivity was typically 2% from the measured one, and at worst 35% too low."}, "notes": ["The indices and the reflectance, at normal incidence, hold well below the gap and above the vibrations, and the polarisability is by Clausius and Mossotti's relation. A single permittivity is a mean over directions, and the single index and the reflectance follow from the mean electronic permittivity. The principal indices are listed lowest first, and the birefringence is their spread.", "Tensors have x along a and y in the plane of a and b, and a Born tensor is that of the atom at its site's listed position, with a row for each direction of the field. An element's sites are numbered in the structure's order.", "The structure's stability wasn't tested in HSE06.", "The values leave out spin–orbit coupling.", "The remaining notes are on the crystal's structure and ground state.", "r²SCAN puts Cu's and Ag's filled d levels too high, so such a compound's gap is typically 0.6 to 1.1 eV too narrow, and can close."], "caution": "Some of these results are doubtful; see the notes after them.", "structure": {"cell": {"a": 8.005, "b": 8.27, "c": 5.734}, "sites": [["Cu", "2a", 0, 0, 0], ["Cu", "4c", 0.25, 0.25, 0.4843], ["V", "2a", 0, 0, 0.4897], ["Te", "4d", 0.2613, 0, 0.7469], ["Se", "4e", 0, 0.2317, 0.2541]], "relaxed_in": "r²SCAN", "starting_structure": "a calculated one from the Materials Project"}, "values": {"electronic_permittivity": 7.79, "refractive_index": 2.79, "principal_refractive_indices": [2.731, 2.745, 2.895], "birefringence": 0.164, "reflectance_below_the_gap": 0.223, "electronic_polarisability_Å3_per_formula_unit": 31.4, "electronic_permittivity_tensor": [[8.38, 0, 0], [0, 7.46, 0], [0, 0, 7.54]], "born_charges_e": [{"site": "Cu1", "mean": 0.18, "tensor": [[0.13, 0, 0], [0, 0.17, 0], [0, 0, 0.22]]}, {"site": "Cu2", "mean": 0.18, "tensor": [[0.15, 0.03, 0], [0.04, 0.23, 0], [0, 0, 0.17]]}, {"site": "V", "mean": 1.32, "tensor": [[1.36, 0, 0], [0, 1.25, 0], [0, 0, 1.33]]}, {"site": "Te", "mean": -0.32, "tensor": [[-1.05, 0, -1.07], [0, 0.36, 0], [-0.92, 0, -0.28]]}, {"site": "Se", "mean": -0.61, "tensor": [[0.15, 0, 0], [0, -1.3, 1.0], [0, 1.05, -0.67]]}]}, "ground_state": {"method": "r²SCAN", "program": "dft", "energy_above_hull_meV_per_atom": 2, "magnetic_order": "none"}, "notes_on_the_results": {"notes": ["Where the gap without exact exchange is narrow or closed, as it is here, HSE06's electronic permittivity can be far off."]}, "run_times": {"this_property": ["HSE06 single point (8 atoms, 48 k-points): 24 s on 16 vCPUs (Intel Xeon).", "HSE06 DFPT permittivity and Born charges with their ground state (8 atoms, 48 k-points, further k-points of its own for the field's response): 3.4 min on 16 vCPUs (Intel Xeon).", "Together these used 61 vCPU-minutes."]}}